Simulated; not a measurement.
{"material": "amorphous SiO₂/largely crystalline HfO₂ with an oxide layer of 75% Ti and 25% W", "family": "dipole layers between amorphous silica and largely crystalline hafnia", "design": {"dopant": "W", "codopant": "Ti", "share": 75}, "added_cations_1e14_per_cm2": {"Ti": 5.44, "W": 1.81}, "method": "Learned potentials made this structure. NEP89 quenched the two films, and PET-MAD relaxed them, and then, with every mass set to 25 u, melted the middle of the stack at 5000 K, held it at 3200 K for 4.5 ps, cooled it to 1400 K in 9 ps and then to 100 K, and relaxed it. r²SCAN at 500 eV (PAW, Γ point, dipole correction) then relaxed it for up to 12 steps, towards 0.12 eV/Å. Atoms tagged 0 stayed where the potentials put them, and those tagged 2 moved as one body. The undoped stacks' and crystalline oxides' values were calculated beforehand in the DFT code, with the same PAW files. A threshold shift is the vacuum step of a blank, which is the same stack with a layer of HfO₂, less this stack's.", "check_against_measurements": "This method missed its check: for six elements, differences between mean shifts were 0.32 V off, where 0.25 was allowed and predicting no change gives 0.44. That supports a large change's direction, and not its size. The other quantities are unchecked. Measured with Ti alone, in other stacks: about +0.25 V for 1 nm of its oxide (Maeng et al., Applied Physics Letters 96, 082905, 2010). No measured shift was compared for W.", "limits": "There is no silicon channel, gate metal or fixed charge, and the layer was put at the interface by hand. The potentials have no explicit long-range electrostatics. PET-MAD's energies favour large dipoles more than r²SCAN's do, so it probably exaggerates differences between layers. The slab's free faces can set its gap. The melt's height is fixed by an assumed volume for each oxide, which the added thickness mostly repeats.", "note": "This is one small glass. Its step scatters from glass to glass by 0.6 to 1.2 V, depending on the layer, so only the mean of many is a prediction. A state's shares are as the DFT code divides it among the atoms, and another division would give other shares.", "zero_of_the_shifts": "The blank only adds HfO₂ to HfO₂, which should shift nothing, yet its vacuum step lies 0.26 ± 0.05 V from that of the stack with no layer, for an unknown cause. So the zero of these shifts is unsure by about that much, and those from the blank were mostly more negative than the measured ones. This layer's mean shift is negative from the blank and positive from the stack with no layer, so the calculation doesn't show which way it moves a threshold.", "threshold_shift_of_all_cells_V": {"mean": -0.244, "standard_error": 0.078, "cells": 125, "mean_from_the_stack_with_no_layer": 0.011}, "r2SCAN": {"vacuum_step_hafnia_less_silica_eV": -2.491, "slab_gap_eV": 2.884, "highest_filled_state_shares": {"O": 0.96, "Si": 0.04, "Hf": 0.0, "W": 0.0, "Ti": 0.0}, "lowest_empty_state_shares": {"O": 0.2, "Si": 0.0, "Hf": 0.02, "W": 0.06, "Ti": 0.72}, "threshold_shift_V": 0.547, "largest_force_left_eV_per_angstrom": 0.095, "dopants": {"Ti": {"effective_coordination_number": 4.37, "oxygen_bond_angstrom": 1.886, "share_of_its_oxygens_on_Si": 0.11, "share_of_its_oxygens_on_Hf": 0.74}, "W": {"effective_coordination_number": 4.16, "oxygen_bond_angstrom": 1.828, "share_of_its_oxygens_on_Si": 0.11, "share_of_its_oxygens_on_Hf": 0.44}}, "Si_O_Si_bridges": 44, "oxygens_on_one_Si": 8, "O_O_bonds": 0}, "structure_from_the_learned_potentials": {"cell_angstrom": [10.5, 10.5, 30.0], "elements": "O O O O O Si Si O Si Si Si Si O O O O O O Si O O O Si O Si Si O Si Si O O O O O O Si O O O O Si O O O O Si Si Si O O O Si Si Si O O O O O O O Si O O O Si O O Si Si O O Hf Hf O Hf Hf O Hf O O O O O Hf O O O O Hf O O Hf Hf Hf Hf Hf O Hf O O Hf Hf O O O O O O O O Hf O O Hf O Hf O O O O O Hf O O Hf O O O O O Hf O O O O Hf O Hf O O O Hf O O O O O W Ti Ti O O O O O Ti Ti O O O O O O Ti O W O O Ti", "tags": "11100010101011010011110001001100010111001110101101010011110111000111000021212112221112111112212111112221211122222222222121111112212221112112122211111111111111111111111111", "positions_angstrom": [[7.681, 0.971, 10.208], [1.089, 7.975, 9.781], [9.968, 7.57, 13.138], [3.056, 2.138, 5.546], [9.836, 2.84, 7.839], [6.588, 8.017, 8.796], [10.008, 7.401, 14.744], [6.633, 6.939, 7.592], [2.657, 8.226, 9.488], [5.746, 5.693, 7.104], [5.055, 3.798, 11.415], [9.728, 3.36, 6.285], [8.995, 9.741, 11.008], [9.01, 9.485, 20.797], [7.892, 8.933, 8.641], [3.951, 1.188, 14.31], [4.562, 0.267, 6.714], [6.863, 2.815, 7.779], [6.186, 6.719, 11.678], [1.05, 3.359, 12.009], [7.311, 0.798, 12.957], [6.343, 7.395, 10.233], [1.737, 2.535, 6.38], [1.404, 1.349, 7.456], [3.181, 6.99, 6.959], [0.519, 6.488, 10.128], [0.522, 5.616, 8.788], [4.098, 9.515, 7.58], [9.063, 6.529, 12.263], [1.91, 0.96, 12.249], [2.936, 9.624, 8.732], [5.341, 8.984, 8.469], [10.031, 4.957, 6.41], [9.707, 1.494, 12.143], [1.696, 6.51, 6.558], [0.688, 1.847, 11.575], [3.542, 8.107, 10.78], [2.463, 7.692, 13.102], [3.284, 7.019, 8.594], [5.412, 4.876, 8.465], [2.954, 0.307, 13.298], [0.627, 1.67, 9.953], [5.91, 5.158, 11.467], [1.871, 3.975, 7.148], [3.477, 4.116, 11.397], [6.883, 3.196, 6.184], [2.393, 6.601, 14.304], [2.094, 4.583, 12.079], [3.531, 8.483, 6.458], [2.394, 5.137, 13.583], [0.426, 2.668, 5.424], [3.761, 8.236, 12.334], [5.512, 3.273, 8.579], [0.095, 1.511, 8.412], [9.524, 6.583, 10.716], [7.551, 7.004, 12.449], [1.481, 5.798, 11.214], [9.138, 4.99, 12.816], [6.562, 4.777, 6.055], [4.614, 5.727, 17.401], [7.309, 8.798, 15.654], [8.5, 10.206, 9.476], [9.449, 0.382, 8.314], [4.343, 6.039, 6.379], [8.344, 2.953, 5.577], [8.351, 0.647, 11.728], [5.434, 2.911, 10.12], [5.073, 7.371, 12.646], [0.892, 5.282, 7.25], [4.426, 1.811, 6.337], [4.299, 2.592, 7.76], [5.72, 2.302, 5.489], [7.351, 1.715, 24.146], [7.336, 2.885, 20.464], [2.098, 0.571, 24.565], [0.058, 7.912, 20.487], [3.85, 1.722, 24.145], [0.372, 1.02, 19.31], [4.013, 7.628, 17.102], [2.095, 5.825, 24.573], [0.348, 2.975, 22.567], [9.098, 8.265, 24.514], [5.762, 1.659, 20.413], [7.772, 9.807, 18.462], [4.033, 2.541, 20.533], [5.603, 0.571, 24.568], [2.785, 1.072, 19.978], [5.545, 4.122, 20.963], [2.013, 9.056, 20.85], [9.322, 5.324, 18.96], [2.29, 4.144, 16.975], [0.346, 5.5, 22.758], [3.846, 6.975, 24.143], [0.329, 2.77, 20.483], [9.099, 9.632, 23.036], [6.061, 1.945, 14.173], [7.196, 8.426, 20.014], [5.886, 6.906, 20.301], [2.195, 5.13, 18.784], [3.895, 1.71, 16.998], [9.096, 5.823, 24.576], [0.348, 1.718, 24.146], [5.6, 9.636, 23.04], [4.929, 3.406, 15.26], [5.598, 5.827, 24.572], [0.696, 6.163, 19.872], [10.088, 8.679, 15.735], [9.026, 1.585, 20.926], [7.351, 0.25, 22.748], [5.598, 3.013, 24.52], [9.099, 3.01, 24.528], [2.097, 9.639, 23.037], [2.095, 8.266, 24.509], [0.347, 8.226, 22.556], [7.349, 6.972, 24.145], [0.347, 0.253, 22.75], [9.098, 4.382, 23.053], [7.358, 2.973, 22.567], [5.594, 8.267, 24.515], [3.566, 6.236, 19.838], [3.849, 8.227, 22.557], [4.718, 9.519, 16.345], [7.714, 2.717, 16.96], [9.317, 4.121, 20.836], [5.994, 8.166, 18.072], [4.093, 8.033, 20.509], [0.349, 9.008, 18.822], [7.353, 8.222, 22.558], [3.847, 5.499, 22.76], [3.854, 3.8, 18.99], [3.852, 0.253, 22.752], [5.598, 4.387, 23.05], [2.1, 3.012, 24.52], [0.998, 6.775, 15.145], [5.618, 9.369, 20.912], [2.057, 3.827, 20.854], [0.346, 6.974, 24.142], [7.439, 4.707, 19.347], [5.471, 5.215, 19.195], [9.097, 0.566, 24.566], [8.746, 7.052, 20.052], [7.35, 5.499, 22.759], [2.095, 4.386, 23.049], [3.85, 2.975, 22.563], [2.006, 10.02, 17.204], [0.006, 3.917, 15.001], [3.544, 8.986, 18.837], [9.661, 1.909, 16.804], [2.765, 0.696, 16.019], [0.277, 3.263, 16.683], [4.265, 3.687, 16.817], [1.53, 1.895, 15.859], [3.984, 9.811, 12.587], [6.689, 0.939, 16.243], [5.473, 2.888, 12.644], [8.86, 6.305, 15.104], [8.92, 4.562, 14.574], [0.538, 7.98, 17.183], [0.398, 3.866, 18.704], [5.993, 3.563, 17.697], [7.598, 3.18, 14.885], [7.994, 1.876, 18.792], [3.595, 7.001, 15.285], [9.895, 6.777, 17.639], [9.128, 0.469, 19.466], [2.176, 10.094, 14.538], [6.518, 9.644, 16.874], [2.13, 7.012, 17.642], [8.969, 4.325, 17.099], [2.06, 10.126, 19.216]]}, "structure_after_r2SCAN": {"cell_angstrom": [10.5, 10.5, 30.0], "elements": "O O O O O Si Si O Si Si Si Si O O O O O O Si O O O Si O Si Si O Si Si O O O O O O Si O O O O Si O O O O Si Si Si O O O Si Si Si O O O O O O O Si O O O Si O O Si Si O O Hf Hf O Hf Hf O Hf O O O O O Hf O O O O Hf O O Hf Hf Hf Hf Hf O Hf O O Hf Hf O O O O O O O O Hf O O Hf O Hf O O O O O Hf O O Hf O O O O O Hf O O O O Hf O Hf O O O Hf O O O O O W Ti Ti O O O O O Ti Ti O O O O O O Ti O W O O Ti", "tags": "11100010101011010011110001001100010111001110101101010011110111000111000021212112221112111112212111112221211122222222222121111112212221112112122211111111111111111111111111", "positions_angstrom": [[7.735, 0.934, 10.253], [1.104, 7.946, 9.819], [10.005, 7.437, 13.292], [3.056, 2.138, 5.546], [9.836, 2.84, 7.839], [6.588, 8.017, 8.796], [10.064, 7.213, 14.887], [6.633, 6.939, 7.592], [2.664, 8.223, 9.497], [5.746, 5.693, 7.104], [5.176, 3.739, 11.435], [9.728, 3.36, 6.285], [9.073, 9.688, 10.988], [9.102, 9.058, 20.913], [7.892, 8.933, 8.641], [4.064, 1.06, 14.341], [4.562, 0.267, 6.714], [6.863, 2.815, 7.779], [6.268, 6.66, 11.665], [1.139, 3.296, 11.999], [7.412, 0.684, 12.982], [6.394, 7.397, 10.248], [1.737, 2.535, 6.38], [1.404, 1.349, 7.456], [3.181, 6.99, 6.959], [0.589, 6.437, 10.157], [0.522, 5.616, 8.788], [4.098, 9.515, 7.58], [9.13, 6.42, 12.353], [1.993, 0.897, 12.271], [2.936, 9.624, 8.732], [5.341, 8.984, 8.469], [10.031, 4.957, 6.41], [9.794, 1.425, 12.162], [1.696, 6.51, 6.558], [0.767, 1.784, 11.573], [3.523, 8.075, 10.807], [2.568, 7.613, 13.212], [3.284, 7.019, 8.594], [5.412, 4.876, 8.465], [3.041, 0.233, 13.314], [0.661, 1.634, 9.951], [6.034, 5.095, 11.427], [1.871, 3.975, 7.148], [3.6, 4.046, 11.49], [6.883, 3.196, 6.184], [2.487, 6.475, 14.365], [2.183, 4.517, 12.081], [3.531, 8.483, 6.458], [2.42, 5.046, 13.603], [0.426, 2.668, 5.424], [3.815, 8.149, 12.35], [5.512, 3.273, 8.579], [0.095, 1.511, 8.412], [9.626, 6.494, 10.824], [7.617, 6.91, 12.48], [1.613, 5.731, 11.185], [9.215, 4.877, 12.901], [6.562, 4.777, 6.055], [4.751, 5.438, 17.549], [7.408, 8.523, 15.7], [8.532, 10.181, 9.479], [9.449, 0.382, 8.314], [4.343, 6.039, 6.379], [8.344, 2.953, 5.577], [8.444, 0.576, 11.736], [5.473, 2.867, 10.115], [5.121, 7.266, 12.624], [0.892, 5.282, 7.25], [4.426, 1.811, 6.337], [4.299, 2.592, 7.76], [5.72, 2.302, 5.489], [7.438, 1.209, 24.286], [7.422, 2.46, 20.584], [2.185, 0.065, 24.706], [0.154, 7.528, 20.598], [3.937, 1.216, 24.286], [0.457, 0.608, 19.45], [4.162, 7.318, 17.21], [2.182, 5.319, 24.714], [0.435, 2.469, 22.707], [9.185, 7.759, 24.655], [5.848, 1.266, 20.422], [7.876, 9.514, 18.55], [4.112, 2.148, 20.631], [5.69, 0.065, 24.709], [2.894, 0.656, 20.095], [5.621, 3.689, 21.102], [2.114, 8.634, 20.987], [9.41, 4.919, 19.125], [2.402, 3.894, 17.077], [0.432, 4.994, 22.899], [3.933, 6.469, 24.284], [0.431, 2.354, 20.605], [9.186, 9.126, 23.177], [6.152, 1.82, 14.169], [7.271, 8.057, 20.029], [5.977, 6.534, 20.288], [2.281, 4.791, 18.906], [4.065, 1.457, 17.012], [9.183, 5.317, 24.716], [0.434, 1.212, 24.287], [5.686, 9.13, 23.181], [5.039, 3.259, 15.315], [5.685, 5.321, 24.713], [0.775, 5.756, 20.054], [10.132, 8.406, 15.97], [9.089, 1.159, 21.075], [7.438, -0.256, 22.888], [5.684, 2.507, 24.661], [9.186, 2.504, 24.669], [2.184, 9.133, 23.177], [2.182, 7.76, 24.649], [0.434, 7.72, 22.696], [7.436, 6.466, 24.286], [0.434, -0.253, 22.891], [9.185, 3.876, 23.194], [7.444, 2.467, 22.708], [5.681, 7.761, 24.655], [3.645, 5.798, 20.039], [3.936, 7.721, 22.697], [4.837, 9.258, 16.438], [7.824, 2.421, 17.048], [9.422, 3.688, 20.982], [6.138, 7.885, 18.128], [4.177, 7.602, 20.649], [0.526, 8.59, 18.931], [7.44, 7.716, 22.699], [3.934, 4.993, 22.9], [3.922, 3.413, 19.085], [3.938, -0.253, 22.893], [5.685, 3.881, 23.191], [2.187, 2.506, 24.661], [1.101, 6.641, 15.24], [5.721, 8.92, 21.051], [2.154, 3.362, 21.017], [0.433, 6.468, 24.283], [7.531, 4.294, 19.522], [5.566, 4.788, 19.32], [9.184, 0.06, 24.707], [8.828, 6.695, 20.058], [7.437, 4.993, 22.9], [2.182, 3.88, 23.19], [3.937, 2.469, 22.704], [2.206, 9.759, 17.321], [0.097, 3.708, 15.096], [3.667, 8.577, 18.973], [9.764, 1.645, 16.8], [2.903, 0.427, 16.093], [0.363, 3.002, 16.766], [4.371, 3.428, 16.88], [1.66, 1.625, 16.032], [4.062, 9.722, 12.61], [6.827, 0.666, 16.342], [5.651, 2.845, 12.669], [8.967, 6.065, 15.242], [9.013, 4.349, 14.632], [0.678, 7.57, 17.289], [0.521, 3.466, 18.834], [6.094, 3.263, 17.776], [7.698, 2.97, 14.989], [8.186, 1.583, 18.888], [3.691, 6.766, 15.383], [10.12, 6.315, 17.758], [9.207, 0.09, 19.608], [2.263, 9.99, 14.551], [6.635, 9.38, 16.927], [2.298, 6.666, 17.778], [9.066, 4.021, 17.26], [2.181, 9.714, 19.315]]}, "run_times": ["melt and quench of 2 cells with the learned potential PET-MAD, 64 runs (170 atoms): 3,708 to 6,446 s each on 4 vCPUs (AMD EPYC).", "r²SCAN relaxation, 128 runs (170 atoms): 111 to 1,023 s each on 16 vCPUs (AMD EPYC, Intel Xeon).", "HSE06 single point, 4 runs (170 atoms): 633 to 946 s each on 16 vCPUs (AMD EPYC, Intel Xeon)."]}